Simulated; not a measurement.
{"formula": "Fr2VCl6", "space_group": "I4/mmm", "property": "Bader charges", "method": {"name": "r²SCAN+U+rVV10 (U = 1 eV on V), with Bader's analysis of the density", "program": "our DFT code", "known_error": "In our tests on over 100 crystals, our DFT code's and VASP's mean charges of an element differed by 0.01 e in the median, and by about 0.3 e at most, in perchlorates, where our DFT code's match a calculation with all the electrons."}, "notes": ["A Bader charge is not an oxidation state: in a salt it's usually smaller, and in an alloy it also counts how the atoms share the space.", "Our own script averages the atoms' charges, and gives any maximum of the density on a bond between two like atoms of a non-metal or metalloid to those atoms.", "The values leave out spin–orbit coupling.", "The remaining notes are on the crystal's structure and ground state.", "Nearly all the compounds of Fr from which the hull is built are copies of like elements' compounds, so a missing competing phase is likelier than usual.", "In our tests on five chlorides and bromides, the gap in r²SCAN with a U was up to 1.5 eV too narrow.", "r²SCAN+U+rVV10 can choose the wrong magnetic order, or give one to a crystal that really has none.", "A U can give moments to a compound with one d electron that really has none, as it does the metal SrVO₃, and VO₂, whose ions really pair.", "With a U, an order of the d orbitals can distort a crystal far more than it really does."], "caution": "The crystal's structure or ground state is in some doubt; see the notes after the results.", "structure": {"cell": {"a": 7.224, "c": 10.401}, "sites": [["Fr", "4d", 0, 0.5, 0.25], ["V", "2a", 0, 0, 0], ["Cl", "4e", 0, 0, 0.2252], ["Cl", "8h", 0.2268, 0.2268, 0]], "relaxed_in": "r²SCAN+U+rVV10 (U = 1 eV on V)", "starting_structure": "a guess, made by putting other elements into another crystal's structure, with its cell estimated from like compounds, by learned potentials and a fit to DFT's volumes"}, "values": {"mean_charges_e": {"Fr": 0.89, "V": 1.95, "Cl": -0.62}, "mean_basin_volumes_Å3": {"Fr": 38.9, "V": 8.3, "Cl": 30.4}}, "ground_state": {"method": "r²SCAN+U+rVV10", "program": "our DFT code", "energy_above_hull_meV_per_atom": 0, "magnetic_order": "ferromagnetic", "kind_of_order_is_decided_in_this_method": false}, "notes_on_the_results": {"notes": ["The remaining notes are on the crystal's structure and ground state.", "The crystal's relaxation began in space group Fm-3m with 9 atoms in the primitive cell, and didn't keep that symmetry.", "The magnetic order is undecided, since the lowest states are too close to rank with confidence. The spins lie 7.2 Å or more apart and hardly couple, so they would be paramagnetic at all but the lowest temperatures.", "The gap depends on the order: in r²SCAN+U+rVV10 and on the same k-points, another state, with opposed spins and no net moment, has a gap that is 0.20 eV wider."]}, "run_times": {"this_property": ["Our DFT code, r²SCAN+U+rVV10 single point with Bader charges (9 atoms, 144 k-points, spin-polarised): 33 s on 16 vCPUs (Intel Xeon)."]}}